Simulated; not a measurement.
{"formula": "V5GaAl2", "space_group": "I4/mmm", "property": "Bader charges", "method": {"name": "r²SCAN, with Bader's analysis of the density", "program": "our DFT code", "known_error": "In our tests on over 100 crystals, our DFT code's and VASP's mean charges of an element differed by 0.01 e in the median, and by about 0.3 e at most, in perchlorates, where our DFT code's match a calculation with all the electrons."}, "notes": ["A Bader charge is not an oxidation state: in a salt it's usually smaller, and in an alloy it also counts how the atoms share the space.", "Our own script averages the atoms' charges, and gives any maximum of the density on a bond between two like atoms of a non-metal or metalloid to those atoms.", "Electrons between the atoms, as in an electride, count as an atom's unless the density has a maximum there."], "caution": "The crystal's structure or ground state is in some doubt; see the notes after the results.", "structure": {"cell": {"a": 3.695, "c": 16.377}, "sites": [["V", "2a", 0, 0, 0], ["V", "8g", 0, 0.5, 0.1256], ["Ga", "2b", 0, 0, 0.5], ["Al", "4e", 0, 0, 0.249]], "relaxed_in": "r²SCAN", "starting_structure": "a calculated one from the Alexandria database"}, "values": {"mean_charges_e": {"V": 0.32, "Ga": -1.0, "Al": -0.29}, "mean_basin_volumes_Å3": {"V": 12.9, "Ga": 17.4, "Al": 14.9}}, "ground_state": {"method": "r²SCAN", "program": "our DFT code", "energy_above_hull_meV_per_atom": 64, "magnetic_order": "antiferromagnetic"}, "notes_on_the_results": {"notes": ["The remaining notes are on the crystal's structure and ground state.", "DFT often gives a metal weak moments that the real one lacks, so this one's may not be real."]}, "run_times": {"this_property": ["Our DFT code, r²SCAN single point with Bader charges (8 atoms, 800 k-points, spin-polarised): 53 s on 16 vCPUs (Intel Xeon)."]}}